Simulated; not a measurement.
{"formula": "In3Te4", "space_group": "P-43m", "property": "Bader charges", "method": {"name": "r²SCAN+rVV10, with Bader's analysis of the density", "program": "our DFT code", "known_error": "In our tests on over 100 crystals, our DFT code's and VASP's mean charges of an element differed by 0.01 e in the median, and by about 0.3 e at most, in perchlorates, where our DFT code's match a calculation with all the electrons."}, "notes": ["A Bader charge is not an oxidation state: in a salt it's usually smaller, and in an alloy it also counts how the atoms share the space.", "Our own script averages the atoms' charges, and gives any maximum of the density on a bond between two like atoms of a non-metal or metalloid to those atoms.", "Electrons between the atoms, as in an electride, count as an atom's unless the density has a maximum there.", "The values leave out spin–orbit coupling."], "caution": "The crystal's structure or ground state is in some doubt; see the notes after the results.", "values": {"mean_charges_e": {"In": 0.73, "Te": -0.55}, "mean_basin_volumes_Å3": {"In": 26.5, "Te": 44.6}}, "structure": {"cell": {"a": 6.364}, "sites": [["In", "3c", 0, 0.5, 0.5], ["Te", "4e", 0.2246, 0.2246, 0.2246]], "relaxed_in": "r²SCAN+rVV10", "starting_structure": "a calculated one from the Alexandria database"}, "ground_state": {"method": "r²SCAN+rVV10", "program": "our DFT code", "energy_above_hull_meV_per_atom": 90, "magnetic_order": "none"}, "notes_on_the_results": {"notes": ["The remaining notes are on the crystal's structure and ground state.", "Another structure of this formula, one from the Materials Project in space group R-3m, lies 67 meV per atom below the crystal."]}, "run_times": {"this_property": ["Our DFT code, r²SCAN+rVV10 single point with Bader charges (7 atoms, 500 k-points): 24 s on 4 vCPUs (AMD EPYC)."]}}